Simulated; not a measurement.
{"formula": "Y2CuB4O10", "space_group": "P2_1/c", "property": "lattice thermal conductivity", "of": {"temperature_K": 600}, "method": {"name": "the phonons' Boltzmann equation with three-phonon, four-phonon and isotope scattering but none by spins, and wave-like tunnelling between branches, on forces from r²SCAN", "program": "The DFT code, phono3py 4.13 and FourPhonon 1.3, with our own scripts for the force constants", "known_error": "In our test of r²SCAN near 300 K on 44 crystals that are bonded in three dimensions, it lay typically 13% above single crystals' measured values and 50% above polycrystals', and one in ten was off by a factor of 2. None of those was a metal or a magnet, or held hydrogen."}, "notes": ["The crystal is taken as perfectly ordered, and any mixing of its elements on one kind of site, as in a solid solution, would usually lower the conductivity, and greatly if their masses differ widely.", "The conductivity is a mean over directions, for the perfect lattice as it is at 0 K, whether or not that survives to this temperature.", "The force constants were fitted to the forces in 70 randomly displaced supercells, with Born charges found by perturbation theory with PBEsol+U, on the crystal as relaxed in that, with a U of 7 eV on Cu.", "The forces are those of the ferromagnetic state that was calculated, at 0 K. Heat that the spins carry is left out, and so is their scattering of phonons. That scattering would lower the lattice's part, above all where the spins are disordered. In our test at 300 K, MnF₂, MnO and MnTe, and NiO and Fe₂O₃ with a U, came out at 0.7 to 1.4 times their measured conductivities, but Cr₂O₃ at 3.4 times.", "The strongest bonds set the cubic forces' share, which says little of a loosely held atom.", "The carriers' medians are weighted by the heat that each mode carries, and that of the free path needn't be the product of the other two. These medians follow whichever modes still carry the heat, so more scattering can raise them.", "Branches are counted from the lowest at each wavevector.", "The phonons' mesh has 135 wavevectors, and a listed mode's share of the heat is that of all its equivalent wavevectors together. The modes nearest Γ also stand for the longer waves that the mesh misses, so their shares, and those of the lowest frequencies, depend on the mesh.", "Tunnelling between branches is in the conductivity, and is left out of the shares of the heat and of the medians.", "The heat capacity and the diffusivity too are the vibrations' alone.", "Wavevectors q are in the reciprocal axes of the conventional cell.", "The remaining notes are on the crystal's structure and ground state.", "r²SCAN can choose the wrong magnetic order, or give one to a crystal that really has none."], "caution": "The crystal's structure or ground state is in some doubt; see the notes after the results.", "values": {"conductivity_W_per_m_K": 4.6, "conductivity_by_axis_W_per_m_K": {"a": 4.0, "b": 4.2, "c": 5.5}, "isotopically_pure_conductivity_W_per_m_K": 4.6, "conductivity_in_100_nm_grains_W_per_m_K": 3.8, "conductivity_by_axis_within_one_100_nm_grain_W_per_m_K": {"a": 3.1, "b": 3.3, "c": 4.9}, "frequency_below_which_heat_is_carried_in_100_nm_grains_cm-1": {"50%": 102, "90%": 728}, "percent_of_heat_by_the_lowest_three_branches_in_100_nm_grains": 54, "lattice_thermal_diffusivity_mm2_per_s": 1.2, "isochoric_heat_capacity_MJ_per_m3_K": 3.85, "heat_carriers": {"median_free_path_nm": 18, "median_speed_km_per_s": 4.1, "median_lifetime_ps": 5.1, "percent_of_heat_capacity_that_carries_half_the_heat": 0.46}, "frequency_below_which_heat_is_carried_cm-1": {"50%": 80, "90%": 611}, "percent_of_heat_by_frequency_cm-1": {"0 to 100": 59, "100 to 200": 17, "200 to 300": 6, "300 to 400": 3, "400 to 500": 3, "500 to 600": 2, "600 to 700": 2, "700 to 800": 1, "800 to 900": 2, "over 900": 5}, "percent_of_heat_by_branch": {"1": 23, "2": 27, "3": 14, "4": 2, "5": 2, "6": 3, "7 to 102": 30}, "modes_that_carry_the_most_heat": [{"branch": 3, "at": "q = (1/9, 0, 0)", "equivalent_wavevectors": 2, "frequency_cm-1": 67, "speed_km_per_s": 8.0, "lifetime_ps": 12, "percent_of_heat": 6.2}, {"branch": 1, "at": "q = (1/9, 1/5, 0)", "equivalent_wavevectors": 4, "frequency_cm-1": 57, "speed_km_per_s": 4.3, "lifetime_ps": 16, "percent_of_heat": 4.8}, {"branch": 3, "at": "q = (0, 1/5, 0)", "equivalent_wavevectors": 2, "frequency_cm-1": 74, "speed_km_per_s": 7.2, "lifetime_ps": 9.1, "percent_of_heat": 4.5}, {"branch": 2, "at": "q = (0, 1/5, 0)", "equivalent_wavevectors": 2, "frequency_cm-1": 46, "speed_km_per_s": 4.7, "lifetime_ps": 21, "percent_of_heat": 4.5}, {"branch": 1, "at": "q = (0, 0, 1/3)", "equivalent_wavevectors": 2, "frequency_cm-1": 58, "speed_km_per_s": 4.5, "lifetime_ps": 12, "percent_of_heat": 3.4}, {"branch": 2, "at": "q = (1/9, 1/5, 0)", "equivalent_wavevectors": 4, "frequency_cm-1": 59, "speed_km_per_s": 4.5, "lifetime_ps": 9.9, "percent_of_heat": 3.2}, {"branch": 2, "at": "q = (1/9, 0, 0)", "equivalent_wavevectors": 2, "frequency_cm-1": 39, "speed_km_per_s": 4.7, "lifetime_ps": 14, "percent_of_heat": 2.5}, {"branch": 2, "at": "q = (0, 0, 1/3)", "equivalent_wavevectors": 2, "frequency_cm-1": 59, "speed_km_per_s": 4.9, "lifetime_ps": 6.6, "percent_of_heat": 2.2}], "heat_capacity_weighted_anharmonic_linewidth_percent_of_frequency": 2.6, "cubic_forces_at_classical_thermal_displacements_percent_of_harmonic": 16, "four_phonon_percent_of_heat_carrying_phonons_scattering": 8, "tunnelling_percent_of_conductivity": 23}, "structure": {"cell": {"a": 4.567, "b": 7.258, "c": 9.321, "beta": 90.58}, "sites": [["Y", "4e", 0.0035, 0.1042, 0.6659], ["Cu", "2a", 0, 0, 0], ["B", "4e", 0.4615, 0.7336, 0.082], ["B", "4e", 0.4711, 0.0987, 0.1603], ["O", "4e", 0.2155, 0.5894, 0.3365], ["O", "4e", 0.2315, 0.6125, 0.0432], ["O", "4e", 0.3224, 0.5864, 0.6374], ["O", "4e", 0.3432, 0.1675, 0.2982], ["O", "4e", 0.3563, 0.2203, 0.0447]], "relaxed_in": "r²SCAN", "starting_structure": "a guess, made by putting other elements into another crystal's structure, and relaxing or resizing it with learned potentials"}, "ground_state": {"method": "r²SCAN", "program": "dft", "energy_above_hull_meV_per_atom": 3, "magnetic_order": "ferromagnetic", "kind_of_order_is_decided_in_this_method": false}, "notes_on_the_results": {"notes": ["The conductivity would be 7% higher without four-phonon scattering, and unchanged in the relaxation-time approximation.", "Our own correction for the longest sound waves, which phono3py's mesh samples poorly, gives 14% of the conductivity.", "The grains' walls are taken to scatter every phonon. The conductivity in grains includes 1.1 W/(m K) of tunnelling, which was calculated again with the walls' scattering added to the modes' widths. The values by axis within one grain include tunnelling.", "Tunnelling isn't calculated again for the mean values without four-phonon scattering and with one isotope of each element, but is held at 1.1 W/(m K).", "By the fitted force constants, the lowest optical mode at Γ is 112 cm⁻¹, with 53% of its kinetic energy on Y and 40% on Cu; and the lowest mode of the waves that double the cell, at q = (0, 0, 1/2), is 82 cm⁻¹, moving the atoms mostly along b, with 45% of its kinetic energy on Y, 25% on O and 24% on Cu. A mode can be low because its atoms are heavy, so these shares needn't show which atom is held most loosely.", "A separate calculation of its harmonic spectrum, by frozen waves, found no imaginary mode at its own wavevectors.", "The remaining notes are on the crystal's structure and ground state.", "The magnetic order is undecided, since the lowest states are too close to rank with confidence.", "Without a U, the gap in r²SCAN of a compound with moments on an open d shell can be several times too narrow."]}, "run_times": {"this_property": ["Drawing of randomly displaced supercells: 4 s on 4 vCPUs (AMD EPYC).", "r²SCAN single point, 74 runs (spin-polarised): from 21 s (102 atoms, 8 k-points) to 1.9 min (170 atoms, 12 k-points) on 16 vCPUs (AMD EPYC), summing to 58 min.", "PBEsol+U single point, 2 runs (34 atoms, 36 k-points, spin-polarised): 21 to 24 s each on 4 vCPUs (AMD EPYC).", "PBEsol+U single point (34 atoms, 120 k-points, spin-polarised): 19 s on 16 vCPUs (Intel Xeon).", "PBEsol+U search for the lowest filling of the orbitals (34 atoms, 8 k-points, spin-polarised, light settings): 30 s on 4 vCPUs (AMD EPYC).", "PBEsol+U relaxation (34 atoms, 36 k-points, spin-polarised, 6 steps): 15 s on 16 vCPUs (AMD EPYC).", "PBEsol+U single point with band energies, 2 runs (34 atoms, 120 k-points, spin-polarised): 25 s (bands at 41 k-points) and 34 s (bands at 89 k-points) on 16 vCPUs (AMD EPYC).", "PBEsol+U DFPT permittivity and Born charges with their ground state (34 atoms, 48 k-points, further k-points of its own for the field's response, spin-polarised): 95 s on 16 vCPUs (AMD EPYC).", "phono3py and FourPhonon, phonon Boltzmann transport with three-phonon scattering and randomly sampled four-phonon processes, after a fit of force constants to given forces (34 atoms, 135 three-phonon q-points): 14 min on 16 vCPUs (AMD EPYC).", "Together these used 20 vCPU-hours."]}}